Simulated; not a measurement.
{"formula": "PtS2", "space_group": "P-3m1", "property": "relaxed structure and formation energy", "method": {"name": "r²SCAN+rVV10", "program": "dft", "known_error": "On layered crystals in our tests, it missed measured formation enthalpies by 0.08 eV per atom and volumes by 1.9% on average. Its competing phases and elements may have used one too. Put on one zero, their energies agreed within 0.13 meV per atom in nine of ten, but about one magnetic run in fifty ended in another state."}, "notes": ["A learned potential took the relaxation's first steps, and DFT finished it. No distortion of lower symmetry was looked for, except any that an order of spins or orbitals brings, so the crystal may be unstable against one.", "The values with spin–orbit coupling rest on a further run, with no atom moved. All the others leave it out.", "The hull is built from a list of measured and predicted phases of these elements, in the same method. Most of those were relaxed by a learned potential and then loosely by DFT, which in a few left the potential's cell as it was.", "In our tests the cohesive energies of 22 transition metals missed by 0.4 eV per atom on average, and a compound carries its elements' errors in proportion.", "The formation energy is relative to fcc Pt and orthorhombic S₈."], "caution": "Some of these results are doubtful; see the notes after them.", "structure": {"cell": {"a": 3.552, "c": 5.127}, "sites": [["Pt", "1a", 0, 0, 0], ["S", "2d", "1/3", "2/3", 0.2391]], "relaxed_in": "r²SCAN+rVV10", "before_relaxation": {"source": "a measured one from the Crystallography Open Database", "space_group": "P-3m1", "cell": {"a": 3.537, "c": 5.019}, "sites": [["Pt", "1a", 0, 0, 0], ["S", "2d", "1/3", "2/3", 0.25]]}}, "values": {"formation_energy_eV_per_atom": -0.444, "energy_above_hull_meV_per_atom": 0, "cohesive_energy_eV_per_atom": 4.54, "band_gap_eV": 0.78, "gap_is_direct": false, "least_direct_gap_eV": 1.03, "density_g_per_cm3": 7.68, "volume_Å3_per_atom": 18.68, "magnetic_order": "none", "formation_energy_with_spin_orbit_eV_per_atom": -0.447, "band_gap_with_spin_orbit_eV": 0.83, "least_direct_gap_with_spin_orbit_eV": 1.08, "dimensions_of_bonding": 2, "is_polar": false, "nearest_neighbours_Å": {"Pt–S": 2.39}, "neighbours": {"Pt": "6 S at 2.39 Å [PtS₆ octahedron, angles 84 to 96°]", "S": "3 Pt at 2.39 Å"}, "shortest_distances_of_other_pairs_Å": {"Pt–Pt": 3.55}, "lowest_mixture_of_other_formulas": [{"formula": "PtS", "space_group": "P4_2/mmc", "share_of_atoms": 0.667, "formation_energy_eV_per_atom": -0.518, "structure_is_from": "the Materials Project"}, {"formula": "S", "share_of_atoms": 0.333}], "energy_above_that_mixture_meV_per_atom": -98}, "measured": ["Measured at an unlisted temperature: a = 3.537 Å and c = 5.019 Å (Zeitschrift für Physikalische Chemie, Abteilung B: Chemie der Elementarprozesse, Aufbau der Materie 2, 349, 1929; COD 1541044). Cells that old were often given in kX units, and so may be 0.2% too short. The relaxed volume is 3.0% larger. In the measured cell, the relaxed fractional coordinates put every atom within 0.06 Å of its measured place.", "The measured enthalpy of formation is −0.381 eV per atom, at 298 K, taken here to be of the form with space group P-3m1 (quoted by Shang et al., Physical Review Materials, 2019).", "The measured heat capacity is 21.97 J/(K·mol of atoms), at 298.15 K, from a thermochemical table (quoted by the CRC Handbook of Chemistry and Physics, 2000).", "The measured standard entropy is 24.9 J/(K·mol of atoms), at 298.15 K, from a thermochemical table (quoted by the CRC Handbook of Chemistry and Physics, 2000).", "A measured enthalpy of formation is usually for about 298 K, and from the elements in their standard states. It includes zero-point motion and the heat that the compound and its elements take up from 0 K, which a calculated formation energy leaves out.", "Measured: band gap 0.95 eV (layer-type structure).", "Measured: band gap 0.7 eV (powder, quoted from Hulliger).", "Measured: cohesive energy 4.25 eV per atom (heats of formation).", "Measured: density 7.66 g/cm³ (hexagonal, powder).", "Measured: density 7.85 g/cm³ (hexagonal, 298 K).", "Measured: formation enthalpy -26.64 kcal/mol, or -0.3851 eV/atom (298 K).", "Measured: formation enthalpy -108.8 kJ/mol, or -0.3759 eV/atom.", "Measured: formation enthalpy -26.64 kcal/mol (298 K).", "Measured: volume 18.26 Å³/atom (diffraction)."], "notes_on_the_results": {"notes": ["Through its 6 S, Pt shares edges with 6 Pt.", "The strongest bonds, judged by their lengths, form layers, and the shortest contact between those is S–S at 3.37 Å.", "Learned potentials relaxed some other structures of this formula and put them higher, and DFT didn't calculate them. The nearest are in space groups P2_1/c and Pbca, and are estimated to lie about 70 and 100 meV per atom higher.", "The relaxed crystal is itself among the listed phases, one from the Materials Project, and the Materials Project or the COD lists a sample in its space group.", "No moments survive from a start with parallel spins.", "The band gap is indirect, from a point near k = (0, 0.17, 0.17) to a point near k = (0, 0.28, 0.29). At their nearest, the two edges' k-points lie 0.29 Å⁻¹ apart. The least direct gap lies at a point near k = (0, 0.26, 0.28). Here k is in the reciprocal axes of the conventional cell.", "At its size, the gap in r²SCAN+rVV10 is typically 20 to 40% too narrow, by our tests, and can be under half the real one."]}, "run_times": {"relaxation_and_ground_state": ["r²SCAN+rVV10 single point, 3 runs (3 atoms): from 4 s (240 k-points) to 6 s (240 k-points, spin-polarised) on 4 vCPUs (AMD EPYC), summing to 15 s.", "r²SCAN+rVV10 relaxation, 3 runs (3 atoms): from 4 s (240 k-points, 7 steps) to 11 s (864 k-points, 6 steps) on 4 vCPUs (AMD EPYC), summing to 21 s.", "r²SCAN+rVV10 single point with band energies, 3 runs (3 atoms, 450 k-points): from 3 s (bands at 31 k-points) to 6 s (bands at 232 k-points) on 4 vCPUs (AMD EPYC), summing to 14 s.", "r²SCAN+rVV10+SOC single point with band energies (3 atoms, 240 k-points, bands at 12 k-points): 5 s on 4 vCPUs (AMD EPYC).", "Together these used 3.7 vCPU-minutes."]}}